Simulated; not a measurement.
{"formula": "SrMg2Ag2", "space_group": "I4/mmm", "property": "plasma frequency and Fermi velocity", "method": {"name": "r²SCAN", "program": "The DFT code and BoltzTraP2 26.3.1", "known_error": "In our tests on 28 metals, its plasma frequencies missed the measured ones by 13% in the median and were mostly too high, most of all in the magnets Fe and FeSn, at 1.7 and 2.6 times the measured."}, "notes": ["BoltzTraP2 interpolated the bands from 387 irreducible k-points. The sums over the Fermi surface are at 300 K, without spin–orbit coupling. The plasma frequency is Drude's, unscreened. All electrons are taken to have one mean free path λ, which isn't calculated. Correlations that make electrons heavier are left out."], "structure": {"cell": {"a": 4.443, "c": 12.605}, "sites": [["Sr", "2a", 0, 0, 0], ["Mg", "4d", 0, 0.5, 0.25], ["Ag", "4e", 0, 0, 0.389]], "relaxed_in": "r²SCAN", "starting_structure": "a calculated one from the Open Quantum Materials Database"}, "values": {"plasma_frequency_eV": 5.7, "rms_fermi_velocity_1e5_m_per_s": 7.47, "resistivity_times_mean_free_path_1e-16_ohm_m2": 12.8, "lowest_plasma_frequency_eV": 5.34, "highest_plasma_frequency_eV": 5.88, "resistivity_times_mean_free_path_along_best_axis_1e-16_ohm_m2": 11.9, "resistivity_times_mean_free_path_along_worst_axis_1e-16_ohm_m2": 15.0}, "ground_state": {"method": "r²SCAN", "program": "dft", "energy_above_hull_meV_per_atom": 8, "magnetic_order": "none"}, "notes_on_the_results": {"notes": ["The plasma frequency is 5.88 eV in the ab plane and 5.34 along c, with a root mean square of 5.70. On their own k-mesh, these sums have 0.56 states per eV and atom at the Fermi level.", "The resistivity times λ is 11.9 × 10⁻¹⁶ Ω m² in the ab plane and 15.0 along c, with a harmonic mean of 12.8."]}, "run_times": {"this_property": ["r²SCAN single point with band energies, 4 runs (5 atoms, 400 k-points): from 11 s (bands at 65 k-points) to 18 s (bands at 320 k-points) on 4 vCPUs (AMD EPYC), summing to 59 s.", "r²SCAN single point with band energies (5 atoms, 400 k-points, bands at 387 k-points): 9 s on 16 vCPUs (AMD EPYC).", "BoltzTraP2, band interpolation and Boltzmann transport, 3 runs (5 atoms, 5 bands): from 12 s (65 irreducible k-points) to 15 s (161 irreducible k-points) on 4 vCPUs (AMD EPYC), summing to 39 s.", "Together these used 8.9 vCPU-minutes."]}}